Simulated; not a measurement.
{"formula": "Ni3CuZn2", "space_group": "P4/mmm", "property": "Bader charges", "method": {"name": "r²SCAN, with Bader's analysis of the density", "program": "our DFT code", "known_error": "In our tests on over 100 crystals, our DFT code's and VASP's mean charges of an element differed by 0.01 e in the median, and by about 0.3 e at most, in perchlorates, where our DFT code's match a calculation with all the electrons."}, "notes": ["Sites are numbered by element in the order of the structure's list, and are given only where an element's atoms differ by 0.05 e or more.", "A Bader charge is not an oxidation state: in a salt it's usually smaller, and in an alloy it also counts how the atoms share the space.", "Our own script averages the atoms' charges, and gives any maximum of the density on a bond between two like atoms of a non-metal or metalloid to those atoms.", "Electrons between the atoms, as in an electride, count as an atom's unless the density has a maximum there."], "values": {"mean_charges_e": {"Ni": -0.16, "Cu": 0.0, "Zn": 0.24}, "charges_of_unlike_sites_e": {"Ni1": -0.22, "Ni2": -0.13}, "mean_basin_volumes_Å3": {"Ni": 11.7, "Cu": 11.0, "Zn": 11.0}}, "structure": {"cell": {"a": 2.853, "c": 8.344}, "sites": [["Ni", "1a", 0, 0, 0], ["Ni", "2g", 0, 0, 0.3366], ["Cu", "1d", 0.5, 0.5, 0.5], ["Zn", "2h", 0.5, 0.5, 0.1713]], "relaxed_in": "r²SCAN", "starting_structure": "a calculated one from the Alexandria database"}, "ground_state": {"method": "r²SCAN", "program": "our DFT code", "energy_above_hull_meV_per_atom": 25, "magnetic_order": "none"}, "run_times": {"this_property": ["Our DFT code, r²SCAN single point with Bader charges (6 atoms, 1,296 k-points): 18 s on 4 vCPUs (AMD EPYC)."]}}